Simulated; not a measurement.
{"formula": "MgCoP4O12", "space_group": "C2/c", "property": "infrared spectrum", "method": {"name": "r²SCAN+U (U = 2.3 eV on Co), from the harmonic vibrations at Γ and the Born charges, with those charges from Berry phases, and with the electronic permittivity in HSE06", "program": "dft", "known_error": "In our tests of r²SCAN on 200 measured infrared and Raman lines of 41 crystals, half of the frequencies were within 1.6% and nine in ten within 7%, soft ones worst, but no intensity was compared with a measurement; none of those tests was on a magnet."}, "notes": ["In our tests HSE06's electronic permittivity was 5% below the measured one in MnO, and 7 to 25% below PBEsol+U's in four oxides.", "By symmetry, the optical modes are 25Ag + 26Bg, seen in Raman spectra alone; and 27Au + 27Bu, seen in infrared spectra alone.", "Only a few kinds of bond are examined in naming a mode's motion, so it may also stretch others.", "The lines are at their harmonic, transverse frequencies. Stability away from Γ wasn't calculated. Intensities are areas, averaged over directions and for a mole of the formula as it's written. A relative one has the largest as 100, and is null where symmetry forbids the line. Brackets give the direction of the field that is absorbed. Only the main shares of the kinetic energy are given.", "The remaining notes are on the crystal's structure and ground state.", "In our tests on oxides, the gap in r²SCAN with a U missed measured ones by 0.5 eV on average, and was about as often too wide as too narrow.", "r²SCAN+U can choose the wrong magnetic order, or give one to a crystal that really has none."], "structure": {"cell": {"a": 11.768, "b": 8.267, "c": 10.023, "beta": 119.01}, "sites": [["Mg", "4e", 0, 0.552, 0.25], ["Co", "4c", 0.25, 0.25, 0], ["P", "8f", 0.0093, 0.2389, 0.4778], ["P", "8f", 0.1972, 0.0097, 0.6958], ["O", "8f", 0.0292, 0.3803, 0.4033], ["O", "8f", 0.0465, 0.2608, 0.9158], ["O", "8f", 0.0766, 0.108, 0.1495], ["O", "8f", 0.1447, 0.146, 0.5664], ["O", "8f", 0.1995, 0.421, 0.8225], ["O", "8f", 0.2326, 0.0777, 0.8466]], "relaxed_in": "r²SCAN+U (U = 2.3 eV on Co)", "starting_structure": "a calculated one from the Materials Project"}, "values": {"infrared_active_lines": 54, "strongest_line_cm-1": 1000, "its_intensity_km_per_mol": 2354, "total_intensity_km_per_mol": 12664, "highest_polar_longitudinal_frequency_cm-1": 1376, "lines": [{"frequency_cm-1": 81, "symmetry": "Ag", "relative_intensity": null, "raman_active": true, "kinetic_energy": "O 89%", "motion": "bends P₄O₁₂ groups"}, {"frequency_cm-1": 93, "symmetry": "Bg", "relative_intensity": null, "raman_active": true, "kinetic_energy": "O 91%", "motion": "bends P₄O₁₂ groups"}, {"frequency_cm-1": 99, "symmetry": "Bu (⊥ b)", "relative_intensity": 0, "raman_active": false, "kinetic_energy": "O 69%, P 29%", "motion": "shifts P₄O₁₂ groups"}, {"frequency_cm-1": 100, "symmetry": "Ag", "relative_intensity": null, "raman_active": true, "kinetic_energy": "O 76%, P 23%", "motion": "turns P₄O₁₂ groups"}, {"frequency_cm-1": 100, "symmetry": "Au (∥ b)", "relative_intensity": 0, "raman_active": false, "kinetic_energy": "O 45%, P 28%, Co 26%", "motion": "shifts P₄O₁₂ groups"}, {"frequency_cm-1": 108, "symmetry": "Bg", "relative_intensity": null, "raman_active": true, "kinetic_energy": "O 69%, P 28%", "motion": "turns P₄O₁₂ groups"}, {"frequency_cm-1": 132, "symmetry": "Au (∥ b)", "relative_intensity": 0, "raman_active": false, "kinetic_energy": "O 60%, P 34%", "motion": "shifts P₄O₁₂ groups"}, {"frequency_cm-1": 139, "symmetry": "Bg", "relative_intensity": null, "raman_active": true, "kinetic_energy": "O 79%, P 20%", "motion": "turns P₄O₁₂ groups"}, {"frequency_cm-1": 145, "symmetry": "Au (∥ b)", "relative_intensity": 0, "raman_active": false, "kinetic_energy": "O 55%, Co 34%", "motion": "bends P₄O₁₂ groups"}, {"frequency_cm-1": 149, "symmetry": "Bu (⊥ b)", "relative_intensity": 0, "raman_active": false, "kinetic_energy": "O 55%, Co 32%"}, {"frequency_cm-1": 161, "symmetry": "Bu (⊥ b)", "relative_intensity": 0, "raman_active": false, "kinetic_energy": "O 49%, Co 37%"}, {"frequency_cm-1": 169, "symmetry": "Ag", "relative_intensity": null, "raman_active": true, "kinetic_energy": "O 74%, P 24%", "motion": "turns P₄O₁₂ groups"}, {"frequency_cm-1": 170, "symmetry": "Bg", "relative_intensity": null, "raman_active": true, "kinetic_energy": "O 67%, P 27%"}, {"frequency_cm-1": 185, "symmetry": "Au (∥ b)", "relative_intensity": 0, "raman_active": false, "kinetic_energy": "Co 46%, O 39%"}, {"frequency_cm-1": 189, "symmetry": "Bu (⊥ b)", "relative_intensity": 0, "raman_active": false, "kinetic_energy": "Co 45%, O 38%"}, {"frequency_cm-1": 191, "symmetry": "Ag", "relative_intensity": null, "raman_active": true, "kinetic_energy": "O 73%, P 23%", "motion": "turns P₄O₁₂ groups"}, {"frequency_cm-1": 200, "symmetry": "Bg", "relative_intensity": null, "raman_active": true, "kinetic_energy": "O 84%", "motion": "bends P₄O₁₂ groups"}, {"frequency_cm-1": 201, "symmetry": "Au (∥ b)", "relative_intensity": 0, "raman_active": false, "kinetic_energy": "O 64%, Co 28%", "motion": "bends P₄O₁₂ groups"}, {"frequency_cm-1": 206, "symmetry": "Bu (⊥ b)", "relative_intensity": 0, "raman_active": false, "kinetic_energy": "O 58%, Co 32%", "motion": "bends P₄O₁₂ groups"}, {"frequency_cm-1": 209, "symmetry": "Bg", "relative_intensity": null, "raman_active": true, "kinetic_energy": "O 65%, P 22%", "motion": "bends P₄O₁₂ groups"}, {"frequency_cm-1": 215, "symmetry": "Ag", "relative_intensity": null, "raman_active": true, "kinetic_energy": "O 70%, P 29%", "motion": "bends P₄O₁₂ groups"}, {"frequency_cm-1": 216, "symmetry": "Au (∥ b)", "relative_intensity": 0, "raman_active": false, "kinetic_energy": "O 51%, Co 38%"}, {"frequency_cm-1": 219, "symmetry": "Bu (⊥ b)", "relative_intensity": 5, "raman_active": false, "kinetic_energy": "Co 51%, O 45%"}, {"frequency_cm-1": 228, "symmetry": "Au (∥ b)", "relative_intensity": 0, "raman_active": false, "kinetic_energy": "O 48%, Co 46%"}, {"frequency_cm-1": 235, "symmetry": "Ag", "relative_intensity": null, "raman_active": true, "kinetic_energy": "O 84%", "motion": "bends P₄O₁₂ groups"}, {"frequency_cm-1": 242, "symmetry": "Ag", "relative_intensity": null, "raman_active": true, "kinetic_energy": "O 57%, Mg 28%, P 16%", "motion": "bends P₄O₁₂ groups"}, {"frequency_cm-1": 246, "symmetry": "Bu (⊥ b)", "relative_intensity": 0, "raman_active": false, "kinetic_energy": "O 78%", "motion": "bends P₄O₁₂ groups"}, {"frequency_cm-1": 251, "symmetry": "Bg", "relative_intensity": null, "raman_active": true, "kinetic_energy": "O 58%, Mg 29%"}, {"frequency_cm-1": 252, "symmetry": "Au (∥ b)", "relative_intensity": 1, "raman_active": false, "kinetic_energy": "O 84%", "motion": "bends P₄O₁₂ groups"}, {"frequency_cm-1": 285, "symmetry": "Bu (⊥ b)", "relative_intensity": 11, "raman_active": false, "kinetic_energy": "O 58%, Mg 19%, Co 17%"}, {"frequency_cm-1": 291, "symmetry": "Au (∥ b)", "relative_intensity": 0, "raman_active": false, "kinetic_energy": "O 64%, Co 26%", "motion": "bends P₄O₁₂ groups"}, {"frequency_cm-1": 291, "symmetry": "Bg", "relative_intensity": null, "raman_active": true, "kinetic_energy": "O 54%, Mg 38%", "motion": "bends P₄O₁₂ groups"}, {"frequency_cm-1": 294, "symmetry": "Bu (⊥ b)", "relative_intensity": 11, "raman_active": false, "kinetic_energy": "Mg 47%, O 38%"}, {"frequency_cm-1": 300, "symmetry": "Bu (⊥ b)", "relative_intensity": 7, "raman_active": false, "kinetic_energy": "Mg 50%, O 37%"}, {"frequency_cm-1": 304, "symmetry": "Ag", "relative_intensity": null, "raman_active": true, "kinetic_energy": "O 56%, Mg 32%", "motion": "bends P₄O₁₂ groups"}, {"frequency_cm-1": 309, "symmetry": "Bg", "relative_intensity": null, "raman_active": true, "kinetic_energy": "O 59%, Mg 36%", "motion": "bends P₄O₁₂ groups"}, {"frequency_cm-1": 318, "symmetry": "Au (∥ b)", "relative_intensity": 10, "raman_active": false, "kinetic_energy": "O 65%, Mg 24%", "motion": "bends P₄O₁₂ groups"}, {"frequency_cm-1": 323, "symmetry": "Bg", "relative_intensity": null, "raman_active": true, "kinetic_energy": "O 66%, Mg 18%, P 16%", "motion": "bends P₄O₁₂ groups"}, {"frequency_cm-1": 330, "symmetry": "Ag", "relative_intensity": null, "raman_active": true, "kinetic_energy": "O 85%", "motion": "bends P₄O₁₂ groups"}, {"frequency_cm-1": 333, "symmetry": "Au (∥ b)", "relative_intensity": 6, "raman_active": false, "kinetic_energy": "O 83%", "motion": "bends P₄O₁₂ groups"}, {"frequency_cm-1": 333, "symmetry": "Bu (⊥ b)", "relative_intensity": 5, "raman_active": false, "kinetic_energy": "O 78%, Mg 18%", "motion": "bends P₄O₁₂ groups"}, {"frequency_cm-1": 345, "symmetry": "Au (∥ b)", "relative_intensity": 3, "raman_active": false, "kinetic_energy": "O 77%, Mg 17%", "motion": "bends P₄O₁₂ groups"}, {"frequency_cm-1": 346, "symmetry": "Ag", "relative_intensity": null, "raman_active": true, "kinetic_energy": "O 90%", "motion": "bends P₄O₁₂ groups"}, {"frequency_cm-1": 348, "symmetry": "Bu (⊥ b)", "relative_intensity": 0, "raman_active": false, "kinetic_energy": "O 88%", "motion": "bends P₄O₁₂ groups"}, {"frequency_cm-1": 359, "symmetry": "Bg", "relative_intensity": null, "raman_active": true, "kinetic_energy": "O 66%, Mg 19%, P 15%", "motion": "bends P₄O₁₂ groups"}, {"frequency_cm-1": 376, "symmetry": "Bu (⊥ b)", "relative_intensity": 5, "raman_active": false, "kinetic_energy": "O 76%", "motion": "bends P₄O₁₂ groups"}, {"frequency_cm-1": 383, "symmetry": "Au (∥ b)", "relative_intensity": 8, "raman_active": false, "kinetic_energy": "O 71%, Mg 20%", "motion": "bends P₄O₁₂ groups"}, {"frequency_cm-1": 384, "symmetry": "Ag", "relative_intensity": null, "raman_active": true, "kinetic_energy": "O 80%, P 20%", "motion": "bends P₄O₁₂ groups"}, {"frequency_cm-1": 392, "symmetry": "Bg", "relative_intensity": null, "raman_active": true, "kinetic_energy": "O 77%", "motion": "bends P₄O₁₂ groups"}, {"frequency_cm-1": 405, "symmetry": "Bu (⊥ b)", "relative_intensity": 2, "raman_active": false, "kinetic_energy": "O 83%", "motion": "bends P₄O₁₂ groups"}, {"frequency_cm-1": 413, "symmetry": "Au (∥ b)", "relative_intensity": 2, "raman_active": false, "kinetic_energy": "O 88%", "motion": "bends P₄O₁₂ groups"}, {"frequency_cm-1": 414, "symmetry": "Ag", "relative_intensity": null, "raman_active": true, "kinetic_energy": "O 69%, P 19%", "motion": "bends P₄O₁₂ groups"}, {"frequency_cm-1": 415, "symmetry": "Bg", "relative_intensity": null, "raman_active": true, "kinetic_energy": "O 68%, P 24%", "motion": "bends P₄O₁₂ groups"}, {"frequency_cm-1": 437, "symmetry": "Bg", "relative_intensity": null, "raman_active": true, "kinetic_energy": "O 87%", "motion": "bends P₄O₁₂ groups"}, {"frequency_cm-1": 448, "symmetry": "Ag", "relative_intensity": null, "raman_active": true, "kinetic_energy": "O 81%, P 16%", "motion": "bends P₄O₁₂ groups"}, {"frequency_cm-1": 451, "symmetry": "Ag", "relative_intensity": null, "raman_active": true, "kinetic_energy": "O 67%, P 32%", "motion": "bends P₄O₁₂ groups"}, {"frequency_cm-1": 452, "symmetry": "Bg", "relative_intensity": null, "raman_active": true, "kinetic_energy": "O 58%, P 40%", "motion": "bends P₄O₁₂ groups"}, {"frequency_cm-1": 457, "symmetry": "Au (∥ b)", "relative_intensity": 2, "raman_active": false, "kinetic_energy": "O 57%, P 41%", "motion": "bends P₄O₁₂ groups"}, {"frequency_cm-1": 466, "symmetry": "Bu (⊥ b)", "relative_intensity": 0, "raman_active": false, "kinetic_energy": "O 50%, P 37%", "motion": "bends P₄O₁₂ groups"}, {"frequency_cm-1": 496, "symmetry": "Bu (⊥ b)", "relative_intensity": 27, "raman_active": false, "kinetic_energy": "O 65%, P 33%", "motion": "bends P₄O₁₂ groups"}, {"frequency_cm-1": 500, "symmetry": "Au (∥ b)", "relative_intensity": 23, "raman_active": false, "kinetic_energy": "O 60%, P 34%", "motion": "bends P₄O₁₂ groups"}, {"frequency_cm-1": 502, "symmetry": "Ag", "relative_intensity": null, "raman_active": true, "kinetic_energy": "O 70%, P 29%", "motion": "bends P₄O₁₂ groups"}, {"frequency_cm-1": 516, "symmetry": "Bu (⊥ b)", "relative_intensity": 6, "raman_active": false, "kinetic_energy": "O 82%, P 17%", "motion": "bends P₄O₁₂ groups"}, {"frequency_cm-1": 532, "symmetry": "Au (∥ b)", "relative_intensity": 0, "raman_active": false, "kinetic_energy": "O 92%", "motion": "bends P₄O₁₂ groups"}, {"frequency_cm-1": 541, "symmetry": "Bg", "relative_intensity": null, "raman_active": true, "kinetic_energy": "O 72%, P 22%", "motion": "bends P₄O₁₂ groups"}, {"frequency_cm-1": 548, "symmetry": "Bu (⊥ b)", "relative_intensity": 10, "raman_active": false, "kinetic_energy": "O 74%, P 23%", "motion": "bends P₄O₁₂ groups"}, {"frequency_cm-1": 565, "symmetry": "Au (∥ b)", "relative_intensity": 1, "raman_active": false, "kinetic_energy": "O 64%, P 33%", "motion": "bends P₄O₁₂ groups"}, {"frequency_cm-1": 567, "symmetry": "Ag", "relative_intensity": null, "raman_active": true, "kinetic_energy": "O 79%, P 21%", "motion": "bends P₄O₁₂ groups"}, {"frequency_cm-1": 572, "symmetry": "Bg", "relative_intensity": null, "raman_active": true, "kinetic_energy": "O 81%, P 16%", "motion": "bends P₄O₁₂ groups"}, {"frequency_cm-1": 576, "symmetry": "Au (∥ b)", "relative_intensity": 4, "raman_active": false, "kinetic_energy": "O 70%, P 28%", "motion": "bends P₄O₁₂ groups"}, {"frequency_cm-1": 587, "symmetry": "Bu (⊥ b)", "relative_intensity": 0, "raman_active": false, "kinetic_energy": "O 68%, P 28%", "motion": "bends P₄O₁₂ groups"}, {"frequency_cm-1": 590, "symmetry": "Bg", "relative_intensity": null, "raman_active": true, "kinetic_energy": "O 83%, P 17%", "motion": "bends P₄O₁₂ groups"}, {"frequency_cm-1": 600, "symmetry": "Ag", "relative_intensity": null, "raman_active": true, "kinetic_energy": "O 79%, P 17%", "motion": "bends P₄O₁₂ groups"}, {"frequency_cm-1": 659, "symmetry": "Bg", "relative_intensity": null, "raman_active": true, "kinetic_energy": "O 49%, P 49%", "motion": "stretches P–O symmetrically"}, {"frequency_cm-1": 676, "symmetry": "Ag", "relative_intensity": null, "raman_active": true, "kinetic_energy": "O 53%, P 47%", "motion": "stretches P–O symmetrically"}, {"frequency_cm-1": 703, "symmetry": "Bu (⊥ b)", "relative_intensity": 8, "raman_active": false, "kinetic_energy": "P 63%, O 36%", "motion": "stretches P–O"}, {"frequency_cm-1": 705, "symmetry": "Au (∥ b)", "relative_intensity": 0, "raman_active": false, "kinetic_energy": "P 64%, O 36%", "motion": "stretches P–O"}, {"frequency_cm-1": 734, "symmetry": "Bu (⊥ b)", "relative_intensity": 9, "raman_active": false, "kinetic_energy": "P 52%, O 48%", "motion": "stretches P–O"}, {"frequency_cm-1": 735, "symmetry": "Au (∥ b)", "relative_intensity": 4, "raman_active": false, "kinetic_energy": "O 51%, P 49%", "motion": "stretches P–O"}, {"frequency_cm-1": 786, "symmetry": "Ag", "relative_intensity": null, "raman_active": true, "kinetic_energy": "P 71%, O 29%", "motion": "stretches P–O"}, {"frequency_cm-1": 812, "symmetry": "Bg", "relative_intensity": null, "raman_active": true, "kinetic_energy": "P 72%, O 28%", "motion": "stretches P–O"}, {"frequency_cm-1": 914, "symmetry": "Bg", "relative_intensity": null, "raman_active": true, "kinetic_energy": "O 87%", "motion": "stretches P–O antisymmetrically"}, {"frequency_cm-1": 914, "symmetry": "Ag", "relative_intensity": null, "raman_active": true, "kinetic_energy": "O 87%", "motion": "stretches P–O antisymmetrically"}, {"frequency_cm-1": 1000, "symmetry": "Bu (⊥ b)", "relative_intensity": 100, "raman_active": false, "kinetic_energy": "O 78%, P 21%", "motion": "stretches P–O"}, {"frequency_cm-1": 1012, "symmetry": "Au (∥ b)", "relative_intensity": 16, "raman_active": false, "kinetic_energy": "O 74%, P 26%", "motion": "stretches P–O"}, {"frequency_cm-1": 1020, "symmetry": "Bu (⊥ b)", "relative_intensity": 8, "raman_active": false, "kinetic_energy": "O 78%, P 22%", "motion": "stretches P–O"}, {"frequency_cm-1": 1033, "symmetry": "Au (∥ b)", "relative_intensity": 68, "raman_active": false, "kinetic_energy": "O 79%, P 21%", "motion": "stretches P–O"}, {"frequency_cm-1": 1040, "symmetry": "Ag", "relative_intensity": null, "raman_active": true, "kinetic_energy": "O 69%, P 31%", "motion": "stretches P–O"}, {"frequency_cm-1": 1048, "symmetry": "Bg", "relative_intensity": null, "raman_active": true, "kinetic_energy": "O 73%, P 27%", "motion": "stretches P–O"}, {"frequency_cm-1": 1066, "symmetry": "Ag", "relative_intensity": null, "raman_active": true, "kinetic_energy": "O 97%", "motion": "stretches P–O"}, {"frequency_cm-1": 1077, "symmetry": "Bg", "relative_intensity": null, "raman_active": true, "kinetic_energy": "O 90%", "motion": "stretches P–O"}, {"frequency_cm-1": 1091, "symmetry": "Bu (⊥ b)", "relative_intensity": 37, "raman_active": false, "kinetic_energy": "O 77%, P 23%", "motion": "stretches P–O"}, {"frequency_cm-1": 1105, "symmetry": "Au (∥ b)", "relative_intensity": 0, "raman_active": false, "kinetic_energy": "O 77%, P 22%", "motion": "stretches P–O"}, {"frequency_cm-1": 1115, "symmetry": "Au (∥ b)", "relative_intensity": 2, "raman_active": false, "kinetic_energy": "O 78%, P 22%", "motion": "stretches P–O"}, {"frequency_cm-1": 1115, "symmetry": "Bu (⊥ b)", "relative_intensity": 3, "raman_active": false, "kinetic_energy": "O 77%, P 23%", "motion": "stretches P–O"}, {"frequency_cm-1": 1139, "symmetry": "Bg", "relative_intensity": null, "raman_active": true, "kinetic_energy": "O 69%, P 31%", "motion": "stretches P–O"}, {"frequency_cm-1": 1158, "symmetry": "Ag", "relative_intensity": null, "raman_active": true, "kinetic_energy": "O 67%, P 33%", "motion": "stretches P–O"}, {"frequency_cm-1": 1264, "symmetry": "Ag", "relative_intensity": null, "raman_active": true, "kinetic_energy": "O 61%, P 39%", "motion": "stretches P–O"}, {"frequency_cm-1": 1273, "symmetry": "Au (∥ b)", "relative_intensity": 12, "raman_active": false, "kinetic_energy": "O 59%, P 41%", "motion": "stretches P–O antisymmetrically"}, {"frequency_cm-1": 1276, "symmetry": "Bu (⊥ b)", "relative_intensity": 41, "raman_active": false, "kinetic_energy": "O 59%, P 41%", "motion": "stretches P–O antisymmetrically"}, {"frequency_cm-1": 1296, "symmetry": "Bg", "relative_intensity": null, "raman_active": true, "kinetic_energy": "O 60%, P 40%", "motion": "stretches P–O antisymmetrically"}, {"frequency_cm-1": 1301, "symmetry": "Bu (⊥ b)", "relative_intensity": 46, "raman_active": false, "kinetic_energy": "O 61%, P 39%", "motion": "stretches P–O antisymmetrically"}, {"frequency_cm-1": 1326, "symmetry": "Ag", "relative_intensity": null, "raman_active": true, "kinetic_energy": "O 60%, P 40%", "motion": "stretches P–O antisymmetrically"}, {"frequency_cm-1": 1333, "symmetry": "Bg", "relative_intensity": null, "raman_active": true, "kinetic_energy": "O 59%, P 41%", "motion": "stretches P–O antisymmetrically"}, {"frequency_cm-1": 1338, "symmetry": "Au (∥ b)", "relative_intensity": 28, "raman_active": false, "kinetic_energy": "O 61%, P 39%", "motion": "stretches P–O antisymmetrically"}]}, "ground_state": {"method": "r²SCAN+U", "program": "dft", "energy_above_hull_meV_per_atom": 0, "magnetic_order": "antiferromagnetic"}, "notes_on_the_results": {"notes": ["The Born charges, as means over directions and each element's atoms, are 2.40 for Mg, 2.34 for Co, 3.57 for P and −1.58 for O. A line's dipole needn't follow from the mean Born charges, since their principal values run from −3.16 to −0.91 for O."]}, "run_times": {"this_property": ["r²SCAN+U finite-difference Γ-point phonons with their ground state (36 atoms, 30 k-points, spin-polarised): 35 min on 16 vCPUs (Intel Xeon).", "r²SCAN+U single point with Berry-phase polarisation, 55 runs (36 atoms, 4×4×4 k-mesh, spin-polarised): 29 s to 4.0 min each on 16 vCPUs, summing to 66 min.", "HSE06 single point (36 atoms, 9 k-points, spin-polarised): 9.4 min on 16 vCPUs (Intel Xeon).", "HSE06 DFPT permittivity and Born charges with their ground state (36 atoms, 9 k-points, further k-points of its own for the field's response, spin-polarised): 4.3 min on 32 vCPUs (AMD EPYC).", "Together these used 32 vCPU-hours."]}}